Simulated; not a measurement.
{"formula": "Ni3Fe4(PO4)6", "space_group": "P-1", "property": "effective masses", "method": {"name": "r²SCAN+U without spin–orbit coupling or phonons, as the bare bands' conductivity masses, averaged over each edge's carriers at 300 K", "program": "The DFT code and BoltzTraP2 26.3.1"}, "notes": ["A carrier's mass is the harmonic mean over directions.", "The distance to the next band is the least at one k-point, among the states within 0.1 eV of the edge.", "The moments are held in their order, which a real crystal may have lost at 300 K. Another order, even of nearly the same energy, can halve or double a heavy mass.", "Values are capped at 50 mₑ. A heavier mass is only rough, and the interpolation's noise can make it far too light.", "These masses can depend strongly on the U, and with the same U two codes differed by a quarter in one of our tests. Real carriers in such a crystal may hop as small polarons, which are left out.", "The remaining notes are on the crystal's structure and ground state.", "In our tests on oxides, the gap in r²SCAN with a U missed measured ones by 0.5 eV on average, and was about as often too wide as too narrow.", "r²SCAN+U can choose the wrong magnetic order, or give one to a crystal that really has none."], "caution": "Some of these results are doubtful; see the notes after them.", "values": {"electron_mass_mₑ": "over 50", "electron_masses_by_direction_mₑ": {"at 5° from c": "over 50", "at 29° from [111]": "over 50", "at 7° from [1−10]": "over 50"}, "electron_density_of_states_mass_mₑ": 18, "effective_density_of_conduction_states_at_300_K_per_cm3": 2e+21, "distance_to_the_next_conduction_band_of_its_spin_eV": 0.1, "hole_mass_mₑ": 14, "hole_masses_by_direction_mₑ": {"at 14° from a": 9.8, "at 12° from the normal to the ab plane": 15, "at 20° from b": 18}, "hole_density_of_states_mass_mₑ": 11, "effective_density_of_valence_states_at_300_K_per_cm3": 9.1e+20, "distance_to_the_next_valence_band_of_its_spin_eV": 0.0}, "structure": {"cell": {"a": 6.327, "b": 7.929, "c": 9.201, "alpha": 104.43, "beta": 108.68, "gamma": 101.24}, "sites": [["Ni", "1a", 0, 0, 0], ["Ni", "2i", 0.2663, 0.8023, 0.2738], ["Fe", "2i", 0.0489, 0.7252, 0.5256], ["Fe", "2i", 0.3902, 0.4521, 0.1202], ["P", "2i", 0.0909, 0.5951, 0.8342], ["P", "2i", 0.2355, 0.1458, 0.7758], ["P", "2i", 0.3974, 0.2254, 0.375], ["O", "2i", 0.022, 0.1907, 0.6692], ["O", "2i", 0.0614, 0.552, 0.6534], ["O", "2i", 0.1177, 0.7876, 0.9246], ["O", "2i", 0.1269, 0.5331, 0.1624], ["O", "2i", 0.2138, 0.9467, 0.7096], ["O", "2i", 0.2347, 0.1939, 0.9508], ["O", "2i", 0.2468, 0.2697, 0.4695], ["O", "2i", 0.2733, 0.0395, 0.2367], ["O", "2i", 0.3066, 0.5338, 0.914], ["O", "2i", 0.3684, 0.7736, 0.5002], ["O", "2i", 0.4541, 0.3695, 0.2982], ["O", "2i", 0.4631, 0.2628, 0.778]], "relaxed_in": "r²SCAN+U (U = 2.4 eV on Ni and 2.5 eV on Fe)", "starting_structure": "a measured one from the Crystallography Open Database"}, "ground_state": {"method": "r²SCAN+U", "program": "dft", "energy_above_hull_meV_per_atom": 0, "magnetic_order": "antiferromagnetic"}, "notes_on_the_results": {"notes": ["Electrons: 250 mₑ at 5° from c, 1900 at 29° from [111] and 6200 at 7° from [1−10], with a harmonic mean of 650. Their density-of-states mass, with all bands and valleys, is 18.3 mₑ. At the edge's own wavevector, the next band of its spin lies 0.11 eV higher. Among the states within 0.1 eV of the edge, that vertical distance falls to about 0.10 eV.", "The magnetic cell is twice as large as the crystal's primitive cell. That folds the bands, so the next band can be the same one, brought from another wavevector."], "on_the_method": {"known_error": "We have no test on magnets or on bands as narrow as its electrons' and holes', whose masses depend strongly on the functional and the U, and whose real carriers often hop as small polarons."}}, "run_times": {"this_property": ["r²SCAN+U single point with band energies, 8 runs (74 atoms, 48 k-points, spin-polarised): from 1.9 min (bands at 1 k-point) to 7.3 min (bands at 160 k-points) on 16 vCPUs (AMD EPYC), summing to 36 min.", "BoltzTraP2, band interpolation and Boltzmann transport (74 atoms, 52 bands, 234 irreducible k-points): 7 s on 4 vCPUs (Intel Xeon).", "Together these used 9.5 vCPU-hours."]}}